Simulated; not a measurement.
{"formula": "MgCoIn2", "space_group": "Imm2", "property": "magnetic ground state among collinear orders", "method": {"name": "r²SCAN", "program": "dft", "known_error": "On metals of V to Ni other than oxides and halides in our tests, it told rightly whether a magnet has a net moment or is an antiferromagnet in 82 of 96, made strong magnets' net moments 14% too large on average, and gave moments to 13 of 22 that have no magnetic order. Its competing phases and elements may have used any of our builds. Put on one zero, their energies agreed within 0.13 meV per atom in nine of ten, but about one magnetic run in fifty ended in another state."}, "notes": ["The moments are spins alone, and a site's is that within a sphere whose radius is about 0.4 of its atom's shortest bond.", "r²SCAN puts the magnetic metals Cr, Fe and Co too low in energy beside many of their compounds, so one that has been made can seem unstable, most of all where that element is among its competing phases.", "Plain r²SCAN's moments in the antiferromagnetic metals that we tested were about right where the measured ones are large, but 1 to 2 μB too high where those are about 2 μB or less. Plain r²SCAN also gives moments, small or large, to many metals that have no magnetic order."], "caution": "Some of these results are doubtful; see the notes after them.", "structure": {"cell": {"a": 2.898, "b": 4.323, "c": 13.061}, "sites": [["Mg", "2a", 0, 0, 0], ["Co", "2b", 0, 0.5, 0.3194], ["In", "2a", 0, 0, 0.6382], ["In", "2b", 0, 0.5, 0.8243]], "relaxed_in": "r²SCAN", "starting_structure": "a calculated one from the Alexandria database"}, "values": {"magnetic_order": "antiferromagnetic", "kind_of_order_is_decided_in_this_method": true, "net_moment_μB_per_formula_unit": 0.0, "site_moments_μB": {"Co": [1.17, -1.17]}, "list_of_orders": [{"order": "the ground state's order (spins opposed in none of the Co–Co pairs at 2.90 Å, all at 4.32 Å and half at 7.03 Å)", "energy_meV_per_magnetic_atom": -8.2}, {"order": "parallel spins", "energy_meV_per_magnetic_atom": 0}, {"order": "spins opposed in none of the Co–Co pairs at 2.90 Å, none at 4.32 Å and all at 7.03 Å", "energy_meV_per_magnetic_atom": 2.5}, {"order": "spins opposed in all of the Co–Co pairs at 2.90 Å, all at 4.32 Å and half at 7.03 Å", "energy_meV_per_magnetic_atom": 28}]}, "ground_state": {"method": "r²SCAN", "program": "dft", "energy_above_hull_meV_per_atom": 130}, "notes_on_the_results": {"notes": ["By their coarse meshes of k-points, the list's energies can be several meV off.", "Spins are parallel out to 2.90 Å, and opposed in all of the Co–Co pairs at 4.32 Å and in all at 5.20 Å. The spins form alternating (011) layers, 4.1 Å apart.", "This is the lowest state found from 16 collinear starts. The list's distances and energies, per Co, are from rougher runs with fewer k-points, on one structure close to the final one. With the two compared states relaxed and with the full k-points, this state lies 10.5 meV per Co below parallel spins. The list leaves out further states, from +32 up."]}}